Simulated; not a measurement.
{"formula": "Nd3Tl5", "space_group": "Cmcm", "property": "Bader charges", "method": {"name": "r²SCAN, with Bader's analysis of the density", "program": "our DFT code", "known_error": "In our tests on ten compounds of lanthanides with 4f in the core, our DFT code's charge on the lanthanide was 0.03 to 0.08 e higher than VASP's, and no other element's differed by more."}, "notes": ["Sites are numbered by element in the order of the structure's list, and are given only where an element's atoms differ by 0.05 e or more.", "A Bader charge is not an oxidation state: in a salt it's usually smaller, and in an alloy it also counts how the atoms share the space.", "Our own script averages the atoms' charges, and gives any maximum of the density on a bond between two like atoms of a non-metal or metalloid to those atoms.", "Electrons between the atoms, as in an electride, count as an atom's unless the density has a maximum there.", "The values leave out spin–orbit coupling.", "The remaining notes are on the crystal's structure and ground state.", "Nd is calculated as trivalent, with its 4f electrons held in the core, so their moment and levels are left out. Its PAW file is pslibrary's, regenerated with an added f projector that was set by agreement with VASP.", "The ground state's values with spin–orbit coupling are our DFT code's without it, plus the changes that VASP finds in r²SCAN, since our DFT code can't add it with our PAW files that hold 4f electrons in the core."], "structure": {"cell": {"a": 10.274, "b": 8.334, "c": 10.644}, "sites": [["Nd", "4c", 0, 0.1266, 0.25], ["Nd", "8e", 0.2969, 0, 0], ["Tl", "4c", 0, 0.5098, 0.25], ["Tl", "8f", 0, 0.1928, 0.5433], ["Tl", "8g", 0.2161, 0.793, 0.25]], "relaxed_in": "r²SCAN", "starting_structure": "a calculated one from the Materials Project"}, "values": {"mean_charges_e": {"Nd": 1.39, "Tl": -0.83}, "charges_of_unlike_sites_e": {"Tl1": -0.63, "Tl2": -0.87, "Tl3": -0.89}, "mean_basin_volumes_Å3": {"Nd": 23.2, "Tl": 31.7}}, "ground_state": {"method": "r²SCAN", "program": "our DFT code", "energy_above_hull_meV_per_atom": 0, "magnetic_order_without_4f_moments": "none"}, "run_times": {"this_property": ["Our DFT code, r²SCAN single point with Bader charges (16 atoms, 192 k-points): 15 s on 16 vCPUs (AMD EPYC)."]}}